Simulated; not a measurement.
{"formula": "BiFeO3", "space_group": "P4mm", "property": "lattice thermal conductivity", "of": {"temperature_K": 300}, "method": {"name": "harmonic phonons by finite displacements in r²SCAN+U", "program": "Our DFT code for the forces and phonopy 4.13 for the interpolation, with our own scripts for the force constants and sums", "known_error": "In our tests of r²SCAN, 11 of 136 crystals with a measured structure had an imaginary mode, and in 7 crystals whose lowest mode was at 20i to 73i cm⁻¹, VASP's lay within 9 cm⁻¹ of it."}, "notes": ["The vibrations are calculated without spin–orbit coupling, which can shift them with such heavy atoms.", "The remaining notes are on the crystal's structure and ground state.", "In our tests on oxides, the gap in r²SCAN with a U missed measured ones by 0.5 eV on average, and was about as often too wide as too narrow.", "With spin–orbit coupling a gap in r²SCAN+U is usually too narrow, so it needn't be nearer the real one than the gap without.", "r²SCAN+U can choose the wrong magnetic order, or give one to a crystal that really has none."], "caution": "Some of these results are doubtful; see the notes after them.", "values": {"conductivity_W_per_m_K": null}, "structure": {"cell": {"a": 3.721, "c": 4.788}, "sites": [["Bi", "1a", 0, 0, 0], ["Fe", "1b", 0.5, 0.5, 0.4299], ["O", "1b", 0.5, 0.5, 0.8123], ["O", "2c", 0.5, 0, 0.2826]], "relaxed_in": "r²SCAN+U (U = 2.5 eV on Fe)", "starting_structure": "a calculated one from the Open Quantum Materials Database"}, "ground_state": {"method": "r²SCAN+U", "program": "our DFT code", "energy_above_hull_meV_per_atom": 19, "magnetic_order": "antiferromagnetic"}, "notes_on_the_results": {"notes": ["No conductivity was calculated, since the Boltzmann equation needs every phonon to be real.", "There are imaginary modes at 5 of the 7 wavevectors that were calculated. The lowest calculated mode is 71i cm⁻¹ at A. It has 54% of its kinetic energy on Bi and 38% on O, and moves the atoms mostly perpendicular to c. O moves furthest. So the crystal would distort at 0 K, unless zero-point motion prevents it. Heat can make such a structure stable, which harmonic phonons can't show.", "The remaining notes are on the crystal's structure and ground state.", "Another structure of this formula, a measured one (COD 2102909) in space group R3c, lies 15 meV per atom below the crystal."]}, "run_times": {"this_property": ["Our DFT code, r²SCAN+U single point (10 atoms, 216 k-points, spin-polarised): 23 s on 4 vCPUs (AMD EPYC).", "Our DFT code, r²SCAN+U single point, 37 runs (spin-polarised): from 9 s (10 atoms, 216 k-points) to 78 s (40 atoms, 54 k-points) on 16 vCPUs (AMD EPYC), summing to 19 min.", "Our DFT code, PBEsol+U single point (10 atoms, 72 k-points, spin-polarised): 9 s on 4 vCPUs (AMD EPYC).", "Our DFT code, PBEsol+U relaxation (10 atoms, 72 k-points, spin-polarised, 7 steps): 17 s on 4 vCPUs (AMD EPYC).", "Our DFT code, PBEsol+U relaxation (10 atoms, 288 k-points, spin-polarised, 2 steps): 14 s on 16 vCPUs (AMD EPYC).", "Our DFT code, PBEsol+U single point with band energies, 2 runs (10 atoms, 288 k-points, spin-polarised): 15 s (bands at 6 k-points) and 25 s (bands at 54 k-points) on 4 vCPUs (AMD EPYC).", "Our DFT code, PBEsol+U DFPT permittivity and Born charges with their ground state (10 atoms, 108 k-points, 144-point k-mesh for the field's response in a reduced basis, 600-point k-mesh for the sum of the electric susceptibility, spin-polarised): 1.9 min on 16 vCPUs (AMD EPYC).", "phonopy, phonon spectrum and thermal properties from given force constants (5 atoms): 2 s on 4 vCPUs (AMD EPYC).", "phonopy, phonon density of states from given force constants (5 atoms): 1 s on 4 vCPUs (AMD EPYC).", "Together these used 5.8 vCPU-hours."]}}